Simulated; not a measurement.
{"title": "Ni dissolved in Ti₂N", "series": ["Guests in Ti₂N, between the sites", "Guests in Ti₂N, on the N site", "Guests in Ti₂N, on the Ti site", "Ni in conducting nitrides, between the sites", "Ni in conducting nitrides, on a metal's site", "Ni in conducting nitrides, on a non-metal's site"], "method": "Plane-wave PAW DFT in our DFT code, in a neutral periodic cell of the ideal crystal, of fixed size, at 0 K, with no zero-point energy or spin–orbit coupling. The learned potential PET-MAD-S 1.6 proposed starting structures, and gives none of the values. r²SCAN relaxed them with quicker settings: a 2×2×2 k-mesh, a smearing of 0.2 eV, coarser grids, larger cores for a host's late metals, and plane waves that fade out around 390 eV. r²SCAN's energies are single points at those structures, on a 6×6×6 mesh (interpolated from a coarser one) with that cutoff at 510 eV and a search for lower electronic and magnetic states, and are extrapolated from a smearing of 0.1 eV to none. PBEsol, RPBE and optB86b-vdW gave single points on the coarse mesh, with spin only where r²SCAN has moments and with those structures stretched to each one's own lattice, and take r²SCAN's correction for the mesh.", "definitions": "A solution energy is that of putting one guest atom in the crystal, and is positive where that costs energy. The guest comes from face-centred cubic Ni, whose atoms' moments, in μB, are 0.7 in r²SCAN, 0.6 in PBEsol, 0.7 in RPBE and 0.6 in optB86b-vdW. A removed host atom goes to a reservoir at either of two limits. Each is where the host meets that pure element (hexagonal close-packed Ti; N₂ gas) or, if that comes first, where the other element's vacancies cost nothing. Each method has its own limits, which are named as in r²SCAN. These are outer bounds, which ignore antisites, the host's other compounds and any that the guest would form. A relaxation volume is by how much the defect would swell the crystal at a fixed shape (which the bulk modulus also assumes), from the cell's pressure. The strain energy is roughly what that swelling would take off the solution energy, and hasn't been taken off. A route's highest saddle includes the making of any vacancy, and so is its activation energy in equilibrium, along its easiest direction. Routes and sites that aren't listed aren't compared, and may be lower.", "known_errors": "These solution energies haven't been checked against measurements. Interstitials' barriers in compounds haven't been checked against measurements. In compounds, activation energies were on average 51% off the measured ones, and 9 of 10 were too high. That misses our mark for the values. In tests, a final mesh 1.6 times as dense moved 9 solution energies by 0.03 eV on average (0.9% of their size, and 0.06 eV at most). Cells of twice the size moved 15 solution energies by 0.05 eV on average (1.4% of their size, and 0.19 eV at most). VASP in our DFT code's place moved 9 solution energies by 0.01 eV on average (0.3% of their size, and 0.03 eV at most).", "host": {"name": "Ti₂N", "structure": "anti-rutile", "space_group": "P4_2/mnm (136)", "r²SCAN lattice constants, Å": [4.935, 4.935, 3.023], "r²SCAN bulk modulus, GPa": 217, "supercell": "96 sites, at least 11.57 Å from their images", "formation energy, eV per atom": {"r²SCAN": -1.47, "PBEsol": -1.47, "RPBE": -1.18, "optB86b-vdW": -1.45}, "r²SCAN chemical potentials, in eV from the pure elements'": {"Ti-rich": {"Ti": 0.0, "N": -4.4}, "N-rich": {"Ti": -2.2, "N": 0.0}}}, "sites": {"on the Ti site": {"solution energy, eV": {"against pure Ti": {"r²SCAN": 2.66, "PBEsol": 2.56, "RPBE": 2.39, "optB86b-vdW": 2.51}, "Ti-rich": {"r²SCAN": 2.66, "PBEsol": 2.56, "RPBE": 2.39, "optB86b-vdW": 2.51}, "N-rich": {"r²SCAN": 0.46, "PBEsol": 0.35, "RPBE": 0.61, "optB86b-vdW": 0.33}}, "agreement": "r²SCAN, PBEsol, RPBE and optB86b-vdW put its value against pure Ti from 2.39 to 2.66 eV, a spread of 10% of r²SCAN's value.", "in r²SCAN": {"guest's nearest atoms' distances, Å": {"N": [1.98, 2.05, 2.05]}, "guest's moment, μB": 0.0, "relaxation volume, Å³": -3.5, "those distances in the perfect crystal, Å": {"N": [2.07, 2.07, 2.07]}, "guest's distance from the site, Å": 0.02, "largest move of a host atom, Å": 0.08, "strain energy of the fixed cell, eV": 0.01, "atoms around the guest (x y z from it, Å)": "N -1.40 -1.40 0.00; N 0.99 1.00 1.49; N 0.99 1.00 -1.49; Ti 1.98 1.98 0.00; Ti -0.43 -2.43 -1.48; Ti -2.43 -0.43 -1.48; Ti -2.43 -0.43 1.48; Ti -0.43 -2.43 1.48; Ti 2.45 -0.46 -1.52; Ti 2.45 -0.46 1.52; Ti -0.46 2.45 -1.52; Ti -0.46 2.45 1.52; Ti 0.02 0.02 3.04; Ti 0.02 0.03 -3.04"}}, "on the N site": {"solution energy, eV": {"against pure N": {"r²SCAN": 6.26, "PBEsol": 6.4, "RPBE": 5.42, "optB86b-vdW": 6.26}, "Ti-rich": {"r²SCAN": 1.86, "PBEsol": 1.98, "RPBE": 1.87, "optB86b-vdW": 1.91}, "N-rich": {"r²SCAN": 6.26, "PBEsol": 6.4, "RPBE": 5.42, "optB86b-vdW": 6.26}}, "agreement": "r²SCAN, PBEsol, RPBE and optB86b-vdW put its value against pure N from 5.42 to 6.40 eV, a spread of 16% of r²SCAN's value.", "in r²SCAN": {"guest's nearest atoms' distances, Å": {"Ti": [2.15, 2.15, 2.24, 2.24, 2.49, 2.49]}, "guest's moment, μB": 0.0, "relaxation volume, Å³": 13.8, "those distances in the perfect crystal, Å": {"Ti": [2.07, 2.07, 2.07, 2.07, 2.07, 2.07]}, "guest's distance from the site, Å": 0.44, "largest move of a host atom, Å": 0.36, "strain energy of the fixed cell, eV": 0.11, "atoms around the guest (x y z from it, Å)": "Ti 0.78 -0.78 1.85; Ti 0.78 -0.78 -1.85; Ti 1.17 1.91 0.00; Ti -1.91 -1.17 0.00; Ti -1.34 1.34 1.62; Ti -1.34 1.34 -1.62; N -0.32 0.32 3.12; N -0.32 0.32 -3.12; Ti 3.11 -1.13 0.00; Ti 1.13 -3.11 0.00; N 2.19 -2.19 1.53; N 2.19 -2.19 -1.53"}}, "added, as an interstitial": {"solution energy, eV": {"r²SCAN": 2.55, "PBEsol": 2.44, "RPBE": 2.48, "optB86b-vdW": 2.29}, "agreement": "r²SCAN, PBEsol, RPBE and optB86b-vdW put it from 2.29 to 2.55 eV, a spread of 10% of r²SCAN's value.", "in r²SCAN": {"form": "The guest lies off the sites, 1.92 Å from the nearest.", "guest's nearest atoms' distances, Å": {"Ti": [2.19, 2.2, 2.2, 2.2, 2.81, 2.81, 2.82, 2.82], "N": [2.64, 2.64, 2.65, 2.66]}, "guest's moment, μB": 0.0, "relaxation volume, Å³": 9.4, "atoms around the guest (x y z from it, Å)": "Ti 1.67 -1.18 0.80; Ti 1.17 1.67 -0.80; Ti -1.19 -1.67 -0.80; Ti -1.68 1.18 0.80; N 2.53 0.01 -0.75; N -0.02 2.54 0.75; N 0.00 -2.54 0.75; N -2.55 -0.01 -0.75; Ti 0.95 1.43 2.23; Ti 1.42 -0.96 -2.23; Ti -0.97 -1.43 2.23; Ti -1.44 0.96 -2.23; N 2.48 -0.01 2.27; N -0.02 -2.49 -2.27; N 0.00 2.49 -2.28; N -2.49 0.01 2.27", "strain energy of the fixed cell, eV": 0.05}}}, "compared": {"Ti-rich": {"lowest of these sites": {"r²SCAN": "N site", "PBEsol": "N site", "RPBE": "N site", "optB86b-vdW": "N site"}, "each route's highest saddle over the guest on its lowest site, eV": {"as an interstitial": {"r²SCAN": 1.2, "PBEsol": 0.97, "RPBE": 1.1, "optB86b-vdW": 0.88}, "by Ti vacancies": {"r²SCAN": 6.51, "PBEsol": 6.51, "RPBE": 5.7, "optB86b-vdW": 6.28}}, "lowest of these routes": {"r²SCAN": "as an interstitial", "PBEsol": "as an interstitial", "RPBE": "as an interstitial", "optB86b-vdW": "as an interstitial"}}, "N-rich": {"lowest of these sites": {"r²SCAN": "Ti site", "PBEsol": "Ti site", "RPBE": "Ti site", "optB86b-vdW": "Ti site"}, "each route's highest saddle over the guest on its lowest site, eV": {"as an interstitial": {"r²SCAN": 2.6, "PBEsol": 2.6, "RPBE": 2.36, "optB86b-vdW": 2.46}, "by Ti vacancies": {"r²SCAN": 3.5, "PBEsol": 3.72, "RPBE": 3.41, "optB86b-vdW": 3.51}}, "lowest of these routes": {"r²SCAN": "as an interstitial", "PBEsol": "as an interstitial", "RPBE": "as an interstitial", "optB86b-vdW": "as an interstitial"}}}, "run_times": ["r²SCAN relaxation of the perfect supercell, in our DFT code (96 atoms): 59 s on 16 vCPUs (AMD EPYC).", "r²SCAN single points at the full cutoff, on the fine mesh with a search for lower electronic states, and on the coarse mesh, in our DFT code, 6 runs (96 to 97 atoms): 801 to 1,267 s each on 16 vCPUs (AMD EPYC, Intel Xeon).", "single points in PBEsol, RPBE, optB86b-vdW, in our DFT code, 4 runs (96 to 97 atoms): 85 to 481 s each on 8 vCPUs (AMD EPYC, Intel Xeon).", "relaxations of a reference crystal or molecule in each functional, in our DFT code, 8 runs (1 to 6 atoms): 7 to 43 s each on 8 vCPUs (AMD EPYC).", "a search for single sites' forms with the learned potential PET-MAD-S 1.6, which only proposes structures, 2 runs (96 atoms): 66 to 107 s each on 4 vCPUs (AMD EPYC).", "r²SCAN relaxations of one site, in our DFT code, 2 runs (96 atoms): 238 to 263 s each on 8 vCPUs (AMD EPYC, Intel Xeon).", "a search for forms and paths with the learned potential PET-MAD-S 1.6, which only proposes structures (97 atoms): 1,362 s on 8 vCPUs (AMD EPYC).", "a stretch of the search for the lowest path, which is many r²SCAN relaxations and elastic bands, in our DFT code, 2 runs (97 atoms): 50 to 2,962 s each on 16 vCPUs (AMD EPYC).", "single points in HSE06, in our DFT code (97 atoms): 41 s on one H200."]}